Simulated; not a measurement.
{"formula": "Ca2Ir3Ga", "space_group": "R-3m", "property": "electric field gradients and quadrupole couplings", "method": {"name": "r²SCAN", "program": "dft", "known_error": "These runs use's own PAW data, which differ from the ground state's."}, "notes": ["The gradients are for atoms at rest. Vzz is the tensor's principal value of largest size. A coupling is the size of eQVzz/h, for the isotope's tabulated quadrupole moment Q (Stone, IAEA, INDC(NDS)-0833, 2021).", "Spin–orbit coupling is left out, which can move the gradients at and beside Ir. In our tests it moved some heavy elements' by next to nothing, and Bi's in Bi₂Se₃ by over half."], "caution": "Some of these results are doubtful; see the notes after them.", "structure": {"cell": {"a": 5.474, "c": 12.329}, "sites": [["Ca", "6c", 0, 0, 0.3755], ["Ir", "9d", 0.5, 0, 0.5], ["Ga", "3a", 0, 0, 0]], "relaxed_in": "r²SCAN", "starting_structure": "a calculated one from the Alexandria database"}, "values": {"sites": {"Ca": {"Vzz_1e21_V_per_m2": -0.76, "asymmetry": 0.0, "isotope": "43Ca", "quadrupole_coupling_size_MHz": 0.747, "highest_NQR_line_MHz": 0.16}, "Ir": {"Vzz_1e21_V_per_m2": -26.3, "asymmetry": 0.27, "Vzz_axis": "at 37° to its shortest bond (to Ga)", "isotope": "191Ir", "quadrupole_coupling_size_MHz": 520, "highest_NQR_line_MHz": 263}, "Ga": {"Vzz_1e21_V_per_m2": -8.27, "asymmetry": 0.0, "isotope": "69Ga", "quadrupole_coupling_size_MHz": 34.2, "highest_NQR_line_MHz": 17.1}}}, "ground_state": {"method": "r²SCAN", "program": "dft", "energy_above_hull_meV_per_atom": 18, "magnetic_order": "none"}, "notes_on_the_results": {"notes": ["By Löwdin's projections in the DFT code, Ir's d orbitals hold 8.12 electrons, and dxy + dx²−y² − (dxz + dyz)/2 − dz² is +0.30, with z along the axis of Vzz. These counts move charge from anions to cations, so they compare only between sites with like neighbours, and to about 0.03 electron. A positive imbalance makes Vzz more positive, but uneven p orbitals, which aren't counted, often outweigh it.", "The gradient at Ir is less sure than the known error says.", "At Ca and Ga, a coarser mesh of k-points may change the gradient by up to a quarter, or by 0.04 × 10²¹ V/m² where it is small.", "The remaining notes are on the crystal's structure and ground state.", "Spin–orbit coupling takes the ground state's density of states at the Fermi level from 0.65 to 0.85 per eV per atom. So large a change may come from a sharp peak, and is then unreliable."]}, "run_times": {"this_property": ["r²SCAN single point with electric field gradients (6 atoms, 16×16×16 k-mesh): 1.7 min on 4 vCPUs (Intel Xeon).", "r²SCAN single point with electric field gradients on a coarser k-mesh as a check (6 atoms, 12×12×12 k-mesh): 27 s on 4 vCPUs (Intel Xeon).", "r²SCAN single point (6 atoms, 1,024 k-points): 19 s on 4 vCPUs (AMD EPYC).", "Together these used 9.8 vCPU-minutes."]}}